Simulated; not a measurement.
{"formula": "ScAsO4", "space_group": "I4_1/amd", "property": "point defect", "of": {"defect": "N on O's site"}, "method": {"name": "HSE06 supercell at one k-point, with the atoms held where r²SCAN left them after a search in PBEsol, and corrected for its size", "program": "VASP 6.6.1, with our DFT code for the band gap and the permittivities, and pydefect 0.10.1 for the correction", "known_error": "Only two deep acceptors' levels were checked, which were 0.06 and 0.13 eV deeper than measured."}, "notes": ["Charges from +3 to −1 were calculated, in a supercell of 72 atoms whose images lie 9.5 Å apart. There, at one mean-value k-point, away from Γ, VASP relaxed 18 defect structures with PBEsol, and then, with r²SCAN, the best at each charge that the defect held. A relaxation stops, often at its first step in the second functional, once it is predicted to gain under 4 meV more in the first or 8 meV in the second, and that gain is counted. One that runs out of steps may have up to 50 meV left. The size correction (after Kumagai and Oba) uses a static permittivity of 11.9 to 14.4 by axis.", "The remaining notes are on the crystal's structure and ground state.", "The gap in r²SCAN is typically 20 to 30% too narrow, by our tests."], "caution": "Some of these results are doubtful; see the notes after them.", "values": {"host_band_gap_eV": 6.0, "stable_charges": [3, 2, 1, 0, -1], "further_charges_may_be_stable": true, "transition_levels": [{"charges": "+3/+2", "above_valence_band_eV": 1.22, "below_conduction_band_eV": 4.78}, {"charges": "+2/+1", "above_valence_band_eV": 1.69, "below_conduction_band_eV": 4.31}, {"charges": "+1/0", "above_valence_band_eV": 1.98, "below_conduction_band_eV": 4.02}, {"charges": "0/-1", "above_valence_band_eV": 2.71, "below_conduction_band_eV": 3.29}]}, "structure": {"origin_choice": 2, "cell": {"a": 6.725, "c": 6.119}, "sites": [["Sc", "4a", 0, 0.75, 0.125], ["As", "4b", 0, 0.25, 0.375], ["O", "16h", 0, 0.0631, 0.1918]], "relaxed_in": "r²SCAN", "starting_structure": "a calculated one from the Materials Project"}, "ground_state": {"method": "r²SCAN", "program": "our DFT code", "energy_above_hull_meV_per_atom": 0, "magnetic_order": "none"}, "notes_on_the_results": {"notes": ["VASP then ran HSE06 on five of the defect's structures and on the perfect cell, with the atoms held. Those are the states that were stable in r²SCAN or might become so, and the hybrid hasn't tested any other charge. The valence-band top is the perfect cell's highest level, moved by r²SCAN's step from its k-point to the true top, and the gap of 6.0 eV is HSE06's by our DFT code.", "As the Fermi level rises through the gap, the defect's charge goes from +3 to +2, then +1, then 0, then −1. (+3/+2) lies 1.22 eV above the valence-band top and 4.78 eV below the conduction-band bottom. (+2/+1) lies 1.69 eV above the valence-band top and 4.31 eV below the conduction-band bottom. (+1/0) lies 1.98 eV above the valence-band top and 4.02 eV below the conduction-band bottom. (0/−1) lies 2.71 eV above the valence-band top and 3.29 eV below the conduction-band bottom.", "Counting from the valence-band top, the study from r²SCAN's energies, in the same gap, has (+3/+2) at 1.26 eV; (+2/+1) at 1.52 eV; (+1/0) at 1.71 eV; (0/−1) at 2.67 eV.", "At a charge of −1, it has 1 As at 1.68 Å and 2 Sc at 2.05 to 2.18 Å, where O had 1 As at 1.68 Å and 2 Sc at 2.15 to 2.31 Å. At a charge of 0, with one unpaired electron and 80% of the atoms' spin on one N, it has 1 As at 1.76 Å and 2 Sc at 2.18 to 2.29 Å, where O had 1 As at 1.68 Å and 2 Sc at 2.15 to 2.31 Å. At a charge of +1, it has 1 O at 1.47 Å, 1 As at 1.82 Å and 2 Sc at 2.32 to 2.36 Å, where O had 1 As at 1.68 Å and 2 Sc at 2.15 to 2.31 Å, and lies 0.6 Å off the site, and one O atom has moved 1.0 Å towards the defect's site. At a charge of +2, with one unpaired electron and 92% of the atoms' spin on one N and one O, it has 1 O at 1.34 Å, 1 As at 1.84 Å and 1 Sc at 2.13 Å, where O had 1 As at 1.68 Å and 2 Sc at 2.15 to 2.31 Å (of which 1 Sc is now 2.96 Å away), and lies 0.4 Å off the site, and one O atom has moved 1.4 Å towards the defect's site. At a charge of +3, it has 1 O at 1.23 Å and 1 Sc at 2.24 Å, where O had 1 As at 1.68 Å and 2 Sc at 2.15 to 2.31 Å (of which 1 Sc is now 3.06 Å away and 1 As is now 1.94 Å away), and lies 0.4 Å off the site, and one O atom has moved 1.5 Å towards the defect's site.", "At a charge of +3, HSE06 leaves a force of 1.8 eV/Å, net of any in the perfect cell, on an atom, so that state might gain up to some tenths of an eV by relaxing.", "No charge more positive than +3 was calculated, though it may reach one, so a level may be missing. Only the nearest neighbours are listed, so longer bonds may be left out.", "HSE06 often makes so wide a gap too narrow, by a few tenths of an eV or, in the widest, by over 2 eV, so levels may lie further from one edge or both than is given, and one just inside the true gap may be missed."]}, "run_times": {"this_property": ["Our DFT code, r²SCAN single point (12 atoms, 4×4×4 k-mesh): 9 s on 4 vCPUs (Intel Xeon Platinum 8488C).", "Our DFT code, HSE06 single point with band energies (12 atoms, 32 k-points, bands at 1 k-point): 15 s on 16 vCPUs (AMD EPYC).", "Our DFT code, r²SCAN single point with band energies (12 atoms, 5×5×5 k-mesh, bands at 4 k-points): 7 s on 4 vCPUs (AMD EPYC).", "Our DFT code, r²SCAN DFPT Γ-point phonons, permittivity and Born charges with their ground state (12 atoms, 4×4×4 k-mesh, further k-points of its own for the field's response): 42 s on 4 vCPUs (Intel Xeon 6975P-C).", "pydefect, finite-size charge corrections, 23 runs: 2 to 3 s each on 4 vCPUs, summing to 50 s.", "Its runs, timed or not, include those on the perfect crystal, and the semilocal search for the defect's structures."]}}